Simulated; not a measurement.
{"formula": "PdGe3Te4", "space_group": "Imm2", "property": "plasma frequency and Fermi velocity", "method": {"name": "r²SCAN+rVV10", "program": "Our DFT code and BoltzTraP2 26.3.1", "known_error": "In our tests on 28 metals, its plasma frequencies missed the measured ones by 13% in the median and were mostly too high, most of all in the magnets Fe and FeSn, at 1.7 and 2.6 times the measured."}, "notes": ["BoltzTraP2 interpolated the bands from 438 irreducible k-points. The sums over the Fermi surface are at 300 K, without spin–orbit coupling. The plasma frequency is Drude's, unscreened. All electrons are taken to have one mean free path λ, which isn't calculated. Correlations that make electrons heavier are left out."], "structure": {"cell": {"a": 5.809, "b": 11.529, "c": 5.841}, "sites": [["Pd", "2a", 0, 0, 0], ["Ge", "2b", 0, 0.5, 0.0154], ["Ge", "4d", 0, 0.2499, 0.5208], ["Te", "2a", 0, 0, 0.495], ["Te", "2b", 0, 0.5, 0.4931], ["Te", "4d", 0, 0.2394, 0.9942]], "relaxed_in": "r²SCAN+rVV10", "starting_structure": "a calculated one from the Alexandria database"}, "values": {"plasma_frequency_eV": 4.27, "rms_fermi_velocity_1e5_m_per_s": 7.85, "resistivity_times_mean_free_path_1e-16_ohm_m2": 22.1, "lowest_plasma_frequency_eV": 3.62, "highest_plasma_frequency_eV": 5.16, "resistivity_times_mean_free_path_along_best_axis_1e-16_ohm_m2": 15.5, "resistivity_times_mean_free_path_along_worst_axis_1e-16_ohm_m2": 29.7}, "ground_state": {"method": "r²SCAN+rVV10", "program": "our DFT code", "energy_above_hull_meV_per_atom": 92, "magnetic_order": "none"}, "repeats": [{"of": "a sum over the Fermi surface", "report": ["Fermi surface at 300 K, on the structure that our DFT code relaxed, by BoltzTraP2 on VASP's bands in r²SCAN+rVV10 without spin–orbit coupling.", "The plasma frequency is 5.36 eV along b, 3.95 along a and 3.65 along c, with a root mean square of 4.38. The root-mean-square velocity is 8.05 × 10⁵ m/s. On its own k-mesh and at 300 K, this sum has 0.28 states per eV and atom at the Fermi level.", "With one mean free path for all electrons, the resistivity times that path is 14.6 × 10⁻¹⁶ Ω m² along b, 26.2 along a and 30.0 along c, with a harmonic mean of 21.4.", "Each run chooses its own uniform k-mesh, which here has 8,192 points, so part of any difference from another run may be the mesh's."], "run_times": {"this_calculation": ["BoltzTraP2, band interpolation and Boltzmann transport, 4 runs (8 atoms, 4 bands): from 5 s (66 irreducible k-points) to 13 s (1,173 irreducible k-points) on 4 vCPUs (AMD EPYC), summing to 33 s."]}}], "notes_on_the_results": {"notes": ["The plasma frequency is 5.16 eV along b, 3.88 along a and 3.62 along c, with a root mean square of 4.27. On their own k-mesh, these sums have 0.28 states per eV and atom at the Fermi level.", "The resistivity times λ is 15.5 × 10⁻¹⁶ Ω m² along b, 26.6 along a and 29.7 along c, with a harmonic mean of 22.1."]}, "run_times": {"this_property": ["Our DFT code, r²SCAN+rVV10 single point with band energies, 5 runs (8 atoms, 245 k-points): from 7 s (bands at 66 k-points) to 52 s (bands at 320 k-points) on 16 vCPUs, summing to 2.8 min.", "BoltzTraP2, band interpolation and Boltzmann transport, 3 runs (8 atoms, 4 bands): from 5 s (66 irreducible k-points) to 7 s (438 irreducible k-points) on 4 vCPUs (AMD EPYC), summing to 18 s.", "Together these used 46 vCPU-minutes."]}}